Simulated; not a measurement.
{"material": "amorphous In₄₁Sn₂₃Ga₁₉W₁₇ oxide", "nominal_atomic_percent": {"Ga": 6.62, "In": 14.29, "O": 65.16, "Sn": 8.01, "W": 5.92}, "how_its_cells_were_made": "The learned potential PET-MAD-S 1.6 cooled 6 melts of about 100 atoms (starting temperature 2900 to 4000 K) at 65 to 220 K/ps, with its pressure corrected to DFT's, to 45% of their starting temperature, and then to 300 K in a few ps. VASP, in r²SCAN+rVV10 without spin, then relaxed each glass's atoms and volume at 0 K. Springs kept the hot anions from pairing. So fast a quench leaves more disorder than a real glass has, and the composition may really crystallise or unmix.", "cell": "Number 1 of 6. One cell's values scatter about the glass's.", "atoms_in_the_cell": {"Ga": 6, "In": 14, "O": 64, "Sn": 8, "W": 6}, "structure": {"method": "A learned potential's quench, last relaxed in r²SCAN+rVV10 by our DFT code.", "cubic_cell_side_angstrom": 10.962, "positions_angstrom": {"Ga": [[9.23, 9.79, 4.94], [6.08, 10.51, 4.14], [0.79, 2.7, 1.92], [10.9, 6.13, 2.08], [3.26, 6.79, 2.64], [10.74, 9.18, 2.44]], "In": [[9.82, 2.66, 10.62], [1.57, 9.75, 7.68], [9.84, 8.73, 10.77], [4.08, 2.16, 0.96], [3.26, 3.51, 4.46], [8.83, 3.77, 3.21], [6.19, 3.86, 9.48], [8.86, 4.07, 7.52], [6.57, 5.76, 6.0], [2.84, 6.49, 5.78], [1.62, 10.93, 10.84], [8.33, 0.56, 2.22], [0.62, 1.03, 4.51], [8.75, 8.46, 7.84]], "O": [[8.38, 9.62, 9.56], [10.3, 7.38, 6.83], [0.28, 0.27, 8.63], [0.7, 6.3, 10.22], [6.02, 8.47, 0.55], [0.42, 1.54, 0.47], [7.94, 10.84, 4.33], [10.92, 7.58, 3.34], [0.21, 8.57, 8.84], [5.11, 3.67, 5.68], [1.74, 6.09, 1.77], [3.59, 5.86, 10.66], [7.32, 2.34, 3.16], [5.57, 3.49, 0.49], [7.0, 4.79, 7.78], [0.69, 9.3, 0.81], [6.41, 5.99, 10.5], [10.7, 10.27, 3.91], [10.13, 5.25, 3.53], [3.19, 0.3, 1.2], [9.59, 6.94, 1.05], [5.59, 1.11, 5.08], [10.34, 1.69, 6.0], [10.88, 4.2, 0.96], [8.9, 8.01, 4.82], [4.73, 7.79, 9.2], [7.86, 4.77, 1.6], [9.79, 10.06, 6.69], [3.36, 2.06, 9.87], [8.45, 4.09, 9.9], [8.19, 0.73, 7.93], [6.09, 1.83, 8.97], [9.16, 9.69, 1.63], [8.88, 5.41, 5.72], [10.1, 2.09, 2.83], [5.4, 0.1, 10.74], [0.82, 6.1, 5.35], [2.42, 3.84, 6.48], [9.99, 2.52, 8.48], [6.38, 10.69, 2.3], [4.81, 3.0, 3.06], [4.34, 4.25, 8.46], [1.66, 3.87, 9.29], [7.08, 7.7, 7.02], [1.74, 2.4, 3.58], [5.71, 10.23, 8.19], [1.85, 10.72, 5.71], [1.95, 6.55, 7.77], [2.77, 7.93, 4.07], [4.21, 10.39, 3.37], [3.65, 8.17, 1.13], [3.17, 8.71, 6.79], [7.77, 2.82, 5.92], [6.83, 4.69, 4.08], [9.19, 7.01, 9.41], [4.78, 6.65, 6.44], [10.59, 5.07, 7.97], [2.81, 10.27, 9.27], [2.45, 3.42, 1.3], [3.39, 1.58, 7.42], [8.31, 1.24, 0.14], [4.97, 6.22, 1.93], [5.33, 9.33, 5.41], [3.37, 5.46, 4.03]], "Sn": [[7.18, 0.26, 9.7], [4.75, 9.92, 1.4], [5.92, 4.52, 2.2], [3.34, 9.6, 4.93], [1.88, 4.91, 0.11], [4.37, 0.59, 8.94], [8.4, 5.82, 10.88], [5.24, 8.45, 7.3]], "W": [[2.94, 3.26, 8.13], [0.34, 6.63, 8.47], [4.93, 7.14, 10.86], [6.37, 2.69, 4.84], [9.92, 0.89, 7.55], [10.12, 6.61, 5.01]]}}, "density": {"method": "The volume that VASP's r²SCAN+rVV10 gave after the learned potential's quench.", "known_error": "It was 4% from the measured density (root mean square) in 45 oxide glasses and dense films.", "g_per_cm3": 6.43}, "thermal_conductivity": {"method": "Calculated by the harmonic theory of Allen and Feldman, in r²SCAN+rVV10 without spin, by our plane-wave PAW DFT code. That relaxed the cell's atoms again at its volume, to 0.003 eV/Å, and found its force constants by perturbation theory, at 500 eV and Γ. They were interpolated to 4×4×4 wavevectors, with the long-ranged forces of the Born charges. A mode's diffusivity sums its couplings to the others by the heat flux, and we gave that sum's delta function a Gaussian's standard deviation of 1.1 meV, which is four spacings of the lower half of the modes. The modes have Bose–Einstein statistics, and the structure is frozen at every temperature. Anharmonicity, the long free paths of sound waves, any electrons' heat and a film's interfaces are left out.", "known_error": "It usually reads low, and it failed its check on films. For about 55 bulk oxide glasses at room temperature, it gave a median 0.8 of the measured value, and 0.65 to 1.1 for eight in ten. About a quarter of those were measured as diffusivities, which we multiplied by our own heat capacities. For 19 oxide and nitride films the median was 0.8 too, but that range was 0.5 to 1.6, and it predicted the changes between one laboratory's films no better than assuming none. In–Zn and In–Ga–Zn oxides read 0.45 to 0.75, and no oxide of Hf or Zr could be checked. Other temperatures are nearly unchecked, and the cold values can be much lower still, as Si₃N₄'s was at 100 K.", "at_300_k_w_per_m_k": 0.677, "along_x_y_and_z_at_300_k_w_per_m_k": [0.636, 0.634, 0.76], "by_temperature_w_per_m_k": {"100 K": 0.39, "150 K": 0.505, "200 K": 0.583, "250 K": 0.638, "300 K": 0.677, "400 K": 0.726, "500 K": 0.753, "600 K": 0.77}}, "dielectric_response": {"method": "Perturbation theory in r²SCAN+rVV10 by our DFT code, on a shifted 2×2×2 mesh, with the ions' part from the harmonic modes at Γ. One soft mode can dominate that part in a cell.", "known_error": "These weren't themselves checked against measurements. In 356 oxide cells both constants were a median 2% above those of a method in VASP, whose static constant erred by about 25% against measured oxides. That one was 1.6 to 1.8 times too high for five of nine films with much La or Zr, and only 0.4 to 0.6 of the four highest measured constants, those of Nb₂O₅, SrTa₂O₆, LaLuO₃ and a bismuth borate.", "electronic_dielectric_constant": 4.09, "static_dielectric_constant": 14.3, "mean_born_charges_e": {"Ga": 3.09, "In": 3.42, "O": -2.08, "Sn": 4.12, "W": 5.6}}, "notes_on_the_results": {"remarks": ["1 of the 6 melts showed Bragg peaks at first, and ended amorphous only when cooled again, faster."]}, "run_times": ["r²SCAN+rVV10 relaxation, perturbation theory with a field and Allen–Feldman sums in our DFT code (98 atoms): 604 s on 16 vCPUs (AMD EPYC)."]}